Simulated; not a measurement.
{"formula": "CeIrSi", "space_group": "P2_13", "property": "magnetic moments under pressure", "method": {"name": "r²SCAN, from cells of slightly less and more volume with the shape and atoms relaxed, at 0 K", "program": "dft", "known_error": "In our tests of r²SCAN on three strongly magnetic metals, the net moment's fall with pressure was within 12% of the measured one in two of them, but three times too small in YFe₂, and in 29 crystals whose d ln m/d ln V was 1 or more, another meta-GGA found no magnetic order in half, and typically differed by a factor of two in the rest."}, "notes": ["The values leave out spin–orbit coupling.", "The remaining notes are on the crystal's structure and ground state.", "r²SCAN leaves the 4f electron of trivalent Ce at the Fermi level, which can make an insulator a metal. A partly filled 4f shell has several states in r²SCAN, and a calculation can end in one that is up to 0.1 eV per atom above the lowest.", "r²SCAN can give a metal moments that are too large, or that the real one lacks, and can choose the wrong order."], "caution": "The crystal's structure or ground state is in some doubt; see the notes after the results.", "structure": {"cell": {"a": 6.344}, "sites": [["Ce", "4a", 0.1179, 0.1179, 0.1179], ["Ir", "4a", 0.8182, 0.8182, 0.8182], ["Si", "4a", 0.4103, 0.4103, 0.4103]], "relaxed_in": "r²SCAN", "starting_structure": "a measured one from the Crystallography Open Database"}, "values": {"log_moment_slope_with_log_volume": null, "hydrostatic_bulk_modulus_GPa": null}, "ground_state": {"method": "r²SCAN", "program": "dft", "energy_above_hull_meV_per_atom": 0, "magnetic_order": "antiferromagnetic", "kind_of_order_is_decided_in_this_method": false}, "notes_on_the_results": {"notes": ["Under pressure the cell's shape doesn't follow smoothly, so the numbers that follow may be far off, and don't count as results. With 2% less and more volume (steps of 0.02 in ln V), and the shape and atoms relaxed, in the same magnetic order, the pressure changes by +2.38 and −2.14 GPa, which is a bulk modulus of 113 GPa. The integral of the spin density's size, which is 0.35 μB per atom, changes by −2.27% when squeezed and by +0.46% when stretched, but some spins turn over, so no slope is given.", "The remaining notes are on the crystal's structure and ground state.", "The magnetic order is undecided, since the lowest states are too close to rank with confidence."]}, "run_times": {"this_property": ["r²SCAN relaxation in a fixed cell, with its SCF unconverged, 7 runs (24 atoms, 180 k-points, spin-polarised): 7.8 to 11 min each on 16 vCPUs (AMD EPYC), summing to 70 min.", "r²SCAN relaxation in a fixed cell, 7 runs (24 atoms, 180 k-points, spin-polarised): from 27 min (5 steps) to 75 min (4 steps) on 32 vCPUs (AMD EPYC), summing to 5.5 h.", "r²SCAN relaxation in a fixed cell, 2 runs (24 atoms, 180 k-points, spin-polarised, 5 steps): 19 to 22 min each on 16 vCPUs (AMD EPYC).", "Together these used 207 vCPU-hours."]}}